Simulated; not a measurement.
{"formula": "CsLa(NH2)4", "space_group": "Cc", "property": "spin–orbit splittings at the band edges", "method": {"name": "r²SCAN with spin–orbit coupling", "program": "dft", "known_error": "In our tests on 11 semiconductors with no atom heavier than tellurium, r²SCAN's split-off energies were typically 5% under the measured ones (in Carrier and Wei, arXiv:cond-mat/0403409), while its gaps are usually too narrow, and its spin splittings have had only one test against measurement (Sakano et al., arXiv:1205.3005)."}, "notes": ["The bands, and so the gap, were made self-consistent with spin–orbit coupling, with no atom moved.", "Coordinates of k are in the reciprocal axes of the conventional cell.", "The remaining notes are on the crystal's structure and ground state.", "The gap in r²SCAN is typically 20 to 30% too narrow, by our tests."], "values": {"r²SCAN_gap_without_the_coupling_eV": 3.1, "r²SCAN_gap_with_the_coupling_eV": 3.09, "valence_top_at": "zone-boundary point k = (0, 1, 0)", "conduction_bottom_at": "Γ", "valence_spin_splitting_meV": 0, "valence_spin_splitting_coefficient_α_eV_Å": "under 0.05", "conduction_spin_splitting_meV": 0, "conduction_spin_splitting_coefficient_α_eV_Å": "under 0.05"}, "structure": {"cell": {"a": 7.368, "b": 18.377, "c": 6.04, "beta": 112.4}, "sites": [["Cs", "4a", 0, 0.1889, 0], ["La", "4a", -0.014, 0.4288, 0.9968], ["N", "4a", 0.1839, 0.4572, 0.4355], ["N", "4a", 0.2231, 0.3414, 0.9326], ["N", "4a", 0.2814, 0.041, 0.0626], ["N", "4a", 0.278, 0.1649, 0.5843], ["H", "4a", 0.1372, 0.1798, 0.5526], ["H", "4a", 0.1489, 0.0159, 1.0199], ["H", "4a", 0.2124, 0.303, 0.8065], ["H", "4a", 0.1856, 0.4247, 0.5737], ["H", "4a", 0.2694, 0.0698, 0.9128], ["H", "4a", 0.3236, 0.4766, 0.4867], ["H", "4a", 0.353, 0.1801, 0.7587], ["H", "4a", 0.3484, 0.369, 0.9502]], "relaxed_in": "r²SCAN", "starting_structure": "a guess, made by putting other elements into another crystal's structure, and relaxing or resizing it with learned potentials"}, "ground_state": {"method": "r²SCAN", "program": "dft", "energy_above_hull_meV_per_atom": 0, "magnetic_order": "none"}, "notes_on_the_results": {"notes": ["Without the coupling, neither edge is a threefold level that lies clear of the other bands, so no split-off energy is given.", "Spins at the valence edge: the band's two branches lie within 1 meV of each other. Near the zone-boundary point k = (0, 1, 0) they have no splitting that is linear in k, or one with a coefficient under 0.05 eV Å. The fit gives about 0.025, which is too small to be resolved here.", "Spins at the conduction edge: the band's two branches lie within 1 meV of each other. Near Γ they have no splitting that is linear in k, or one with a coefficient under 0.05 eV Å."]}, "run_times": {"this_property": ["r²SCAN+SOC single point with band energies (28 atoms, 24 k-points, with a search for the band edges over many further k-points): 65 s on 16 vCPUs (AMD EPYC)."]}}